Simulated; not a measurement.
{"film": "amorphous In–Ga–Zn oxide (In:Ga:Zn = 10:1:1)", "defect": "one F in place of an O", "series": "F atoms in place of O in amorphous In–Ga–Zn oxide (In:Ga:Zn = 10:1:1), from site to site", "method": "Plane-wave PAW DFT in our DFT code, at the one k-point (¼, ¼, ¼) and at the film's own fixed lattice. r²SCAN found the structures, with the middle of a smooth cutoff at 330 eV in the searches and then at 540 eV. HSE06, DD-PBE0 and HISS are single points at those structures, at 510 eV. DD-PBE0 has 1/ε∞ = 0.25 of exact exchange, by the film's calculated ε∞, and HISS is a double range-separated hybrid. An even number of electrons was relaxed without spin, and then tested for a lower magnetic state in r²SCAN, but not in the hybrids. \"HSE06, relaxed\" is no single point, but has each structure converged again in HSE06. At each charge DFT relaxed starting structures about the site. Where a first round of those gave a form of the wanted sort, with an even number of electrons, a learned potential proposed more. The lowest form of that sort was taken, which needn't be the lowest in the cell. Where hops were searched, it then settled, step by step, into any lower minimum that it reaches with its charge kept, either over less than 0.2 eV or, if that minimum is no hop away, by a way no higher than its lowest hop. The film wasn't annealed about it. At +1 it's the ion F⁻ at the chosen O's site, or within 2.5 Å of it. At −1, r²SCAN searched for a form that traps two further electrons on metals, of which one lies within 4.2 Å of that site or of the ion. Where there is none, or the level (+1/−1) lies over the conduction edge, it's a shallow donor as far as this search shows, and any such trap is at most metastable. Its starts had the ion at or beside its site, so that form and level are for an ion that has had no time to diffuse away. Parting into a neutral vacancy and a distant ion is often lower, and is estimated apart, where both were calculated. That adds the vacancy's formation energy to that of the added ion that is its cell's lowest in r²SCAN, with no interaction or barrier. Charge 0 wasn't searched, since all three traps of one electron that we tested gave it to the band in a larger cell. A formation energy has the Fermi level at the same method's conduction edge, counts F from ½F₂ and O from ½O₂ at rest, and has Kumagai and Oba's correction for a charge's images. A level (q/q′) is the Fermi level at which those charges' lowest forms tie. Unless they say otherwise, levels are counted from the same method's conduction edge in the perfect cell, with its atoms at rest, so a positive one is in the band. The valence edge is that cell's highest filled level, and a level under it means that the holes would rather be in the band. Two charges' forms may lie at different places, and what is calculated from both then includes the energy of that move. The edges are from a 2×2×2 mesh through Γ. Electrons that spread over more than a quarter of the atoms are the band's, and give no value. Atoms' charges and spins, lengths and harmonic wavenumbers are r²SCAN's, the last with all but the defect's own atoms held. A free energy adds the ideal gases, those atoms' modes and an O₂'s spin states, less the chosen O's three modes for each O of the film that those atoms include or replace, and no other change in the film's vibrations or edges. To see whether the glass itself had relaxed, each of r²SCAN's forms was undone and relaxed, which can miss a gain. A form one hop away wasn't, and may include one. It's the end of a hop that was recorded, and others may end lower. In, Ga and Zn count as bonded to O, F or N within 2.65, 2.35 and 2.5 Å, and to Cl within 0.35 more. Two anions are bonded within 2.1 Å, or 2.3 with Cl. A metal's count of O leaves out an added O₂. Its bond to O is broken or made if it passes that length by 0.15 Å on both sides. Coordinates are in Å from the middle of the defect's anions, or from the O that has most of a lone hole, as are a form's distances to the chosen site and to other forms. The film's change leaves out any atom that is added or taken out, with its bonds.", "film's_making": "The film is modelled by 7 cubic, periodic and stoichiometric cells of 177 atoms, with no surface and no hydrogen of their own. A learned potential cooled each from a melt, at 30 K/ps from 1,900 to 700 K, at no pressure. Most compositions were cooled more slowly, but those like this one then tend to crystallise. 1 more of this film's cells was dropped for beginning to crystallise. r²SCAN relaxed the cells to zero pressure, though a cube keeps a shear stress of about 1 GPa, and aged them: it put a vacancy (neutral, and +2) or a proton at each O, or a hydride beside each metal atom, relaxed, undid that and relaxed again, and kept any form that was over 0.04 eV lower with no O–O or metal–metal bond. A wider search can still find lower ones. A sputtered or ALD film isn't made so, and its structure may differ.", "known_errors": "At 30 sites of ten such defects in three compositions, r²SCAN's search was repeated with up to twice the starts and other random shakes. Of their 55 forms, 51 kept their energy within 0.05 eV. The other four differed by 0.3 to 0.5 eV (20 to 35% of r²SCAN's mean gap), two each way, so a search can miss a lower form. The two that fell were among the five traps beside F or Cl, so the level (+1/−1) may well be too high, there by 0.15 eV. In cells four times as large, relaxed again in r²SCAN at the lower cutoff and with no new search, 55 formation energies moved by 0.13 eV, and 39 levels by 0.12 (root mean squares; both about 9% of that gap). Those of charged added O, of two holes and of two trapped electrons moved by up to 0.5. At the same structures, 16 r²SCAN levels differed in VASP by 0.04 eV, and 47 formation energies by 0.08 (root mean squares; 3 and 6% of that gap). From each method's conduction edge, 27 two-electron levels of added O, and of N, F or Cl in an O's place, lay on average 0.60 eV higher in r²SCAN than in the RPA with G₀W₀'s edge, and 0.42 higher in HSE06 (20 and 14% of G₀W₀'s gap). DD-PBE0's and HISS's differed from the RPA's by 2 and 4% of it (root mean squares).", "lab_check": "No energy or level of this defect in an amorphous film was compared with a measurement, so those and their trends with composition are unchecked. In crystals, the enthalpies of making ZnF₂ and GaF₃ from their metals' oxides and F₂, with O₂ given off, were compared with measured ones, at 298 K and with r²SCAN's harmonic modes. HSE06's were 2.5% off (0.05 eV for each F; a root mean square), within our bar of 0.2 eV, r²SCAN's and DD-PBE0's 3%, and HISS's 6%. In crystalline In₂O₃ and ZnO, r²SCAN's search found no form that traps further electrons. That agrees with measured films of In₂O₃ and (Mg,Zn)O, in which F is a shallow donor, though most of their F gives no carrier. HSE06's gap of amorphous InGaZnO₄ is 21% under measured ones, and DD-PBE0's and HISS's are 8 to 9% over.", "cell": {"atoms": "In60 Ga6 Zn6 O105", "side_Å": 13.36, "film's_density_g/cm³": 6.57}, "site": "cell 4, site 117 (In3), an O that was chosen at random, apart from its cell's others", "that_O_in_the_perfect_film": {"its_metals_(and_how_many_O_each_has)": "In at 2.01 Å (4 O), In at 2.12 Å (6 O), In at 2.14 Å (5 O)", "Bader_charge_e": -1.28, "electron's_potential_energy_over_the_mean_at_O_eV": 0.16, "atoms_within_3.5_Å_of_it_xyz": "O 0.00 0.00 0.00; In -1.24 1.40 0.75; In 1.10 -1.47 1.06; In 1.40 0.67 -1.48; O 2.19 -1.21 -0.85; O 2.15 2.01 -0.03; O -2.26 1.62 -1.00; In -1.89 0.04 -2.29; O -0.02 0.57 -2.96; O 0.19 -3.02 -0.52; O -0.54 -1.94 2.40; O -2.42 0.50 2.13; O -0.20 2.99 1.56; O -2.55 -1.73 -1.60"}, "cell's_gap_eV": {"r²SCAN": 1.03, "HSE06": 2.08, "DD-PBE0": 2.76, "HISS": 2.98, "HSE06, relaxed": 2.14}, "calculated_static_permittivity_in_the_correction": 14.6, "charges": [{"charge": "+1", "starting_structures": "26", "it_is": "a fluoride ion", "its_anions": [{"atom": "F", "its_metals_(and_how_many_O_each_has)": "In at 2.25 Å (4 O), In at 2.29 Å (5 O), In at 2.31 Å (4 O)", "Bader_charge_e": -0.8}], "from_the_chosen_site_Å": 0.37, "film's_change": {"furthest_move": "O by 0.76 Å", "move_over_0.5_Å": "2 O and 1 In", "bonds_broken": "1 In–O", "bonds_made": "1 In–O"}, "atoms_within_3.5_Å_xyz": "F 0.00 0.00 0.00; In -1.58 1.50 0.56; In 1.21 -1.74 0.85; In 1.39 0.57 -1.75; O 2.14 -1.30 -1.05; O 2.19 1.80 -0.30; O -2.15 1.41 -1.38; O -2.37 0.08 1.75; O -0.14 2.73 1.35; O -0.42 -2.22 2.14; O 0.00 0.13 -3.15; In -1.97 -0.19 -2.63; O 0.28 -3.24 -0.74", "its_own_atoms'_wavenumbers_cm⁻¹": [343, 249, 171], "formation_energy_eV": {"r²SCAN": -1.64, "HSE06": -1.42, "DD-PBE0": -1.12, "HISS": -1.0, "HSE06, relaxed": -1.39}, "of_which_the_images'_correction_in_r²SCAN_eV": 0.09, "to_add_for_a_free_energy_eV": {"against": "1 bar of F₂ and 0.2 bar of O₂", "100 °C": -0.07}}, {"charge": "−1", "starting_structures": "39, of which 28 shared their charge with a band, or had no bond to hold it", "it_is": "a fluoride ion, with two electrons trapped near it", "its_anions": [{"atom": "F", "its_metals_(and_how_many_O_each_has)": "In at 2.21 Å (5 O), In at 2.32 Å (4 O), In at 2.35 Å (3 O)", "Bader_charge_e": -0.8}], "trapped_electrons": {"of_the_highest_filled_level": "In with 3 O has 25% (and gains 0.69 e), In with 5 O has 11% (and gains 0.31 e)", "closest_of_those_metals": "In–In at 2.80 Å, against 3.40 in the perfect film"}, "from_the_chosen_site_Å": 0.52, "film's_change": {"furthest_move": "O by 1.28 Å", "move_over_0.5_Å": "3 O and 1 In", "bonds_broken": "1 In–O", "bonds_made": "2 In–O"}, "atoms_within_3.5_Å_xyz": "F 0.00 0.00 0.00; In 1.08 -1.79 0.71; In 1.26 0.59 -1.85; In -1.72 1.41 0.76; O 2.01 -1.32 -1.21; O 2.07 1.91 -0.49; O -2.23 1.27 -1.27; O -2.66 -0.39 1.27; O -0.57 -2.35 1.97; O -0.10 0.13 -3.27; O 2.65 -0.86 1.94; O 0.20 -3.30 -0.90; In -2.08 -0.18 -2.72", "its_own_atoms'_wavenumbers_cm⁻¹": [325, 256, 153], "trapped_electrons'_Kohn–Sham_level_from_the_conduction_edge_eV": {"r²SCAN": -0.14, "HSE06": -0.68, "DD-PBE0": -1.33, "HISS": -1.2, "HSE06, relaxed": -0.81}, "formation_energy_eV": {"r²SCAN": 0.34, "HSE06": 0.26, "DD-PBE0": -0.04, "HISS": 0.05, "HSE06, relaxed": 0.21}, "of_which_the_images'_correction_in_r²SCAN_eV": 0.07, "to_add_for_a_free_energy_eV": {"against": "1 bar of F₂ and 0.2 bar of O₂", "100 °C": -0.08}}], "between_the_charges'_forms_in_r²SCAN_Å": {"+1 and −1": 0.2}, "levels_from_the_conduction_edge_eV": {"(+1/−1)": {"r²SCAN": 0.99, "HSE06": 0.84, "DD-PBE0": 0.54, "HISS": 0.53, "HSE06, relaxed": 0.8}}, "stablest_of_these_charges_at_the_conduction_edge,_before_any_hop": {"r²SCAN": "+1", "HSE06": "+1", "DD-PBE0": "+1", "HISS": "+1", "HSE06, relaxed": "+1"}, "those_methods_agree_on_it": true, "formation_energy_of_this_site's_bare_vacancy,_before_any_settling_elsewhere,_by_charge_eV": {"+2": {"r²SCAN": 2.65, "HSE06": 2.88, "DD-PBE0": 3.51, "HISS": 4.11, "HSE06, relaxed": 2.95}, "0": {"r²SCAN": 2.77, "HSE06": 2.6, "DD-PBE0": 2.62, "HISS": 3.07, "HSE06, relaxed": 2.59}}, "energy_of_filling_it_from_½F₂,_with_electrons_at_the_conduction_edge_eV": {"from charge 0 to +1": {"r²SCAN": -4.41, "HSE06": -4.02, "DD-PBE0": -3.74, "HISS": -4.08, "HSE06, relaxed": -3.98}, "from charge +2 to +1": {"r²SCAN": -4.3, "HSE06": -4.31, "DD-PBE0": -4.63, "HISS": -5.11, "HSE06, relaxed": -4.34}}, "if_it_parts_into_that_vacancy_and_a_distant_ion": {"added_ions_compared_in_this_cell": 2, "formation_energy_of_the_lowest_at_−1_eV": {"r²SCAN": -2.97, "HSE06": -2.85, "DD-PBE0": -3.17, "HISS": -3.48, "HSE06, relaxed": -2.89}, "its_sum_with_the_neutral_vacancy's_eV": {"r²SCAN": -0.2, "HSE06": -0.25, "DD-PBE0": -0.55, "HISS": -0.41, "HSE06, relaxed": -0.3}, "that_sum_over_the_searched_form_at_−1_eV": {"r²SCAN": -0.54, "HSE06": -0.52, "DD-PBE0": -0.52, "HISS": -0.46, "HSE06, relaxed": -0.51}, "level_(+1/−1)_with_that_sum,_from_the_conduction_edge_eV": {"r²SCAN": 0.72, "HSE06": 0.59, "DD-PBE0": 0.28, "HISS": 0.3, "HSE06, relaxed": 0.54}}, "notes": ["At charge −1, in r²SCAN, the highest filled level lies over the conduction edge or within 0.3 eV of it, so in a larger cell the band may take its electrons.", "In r²SCAN, HSE06, DD-PBE0, HISS and relaxed HSE06 it's a shallow donor here, unless the ion can leave its site behind, and this form at −1 is at most metastable."], "note_on_the_runs": "A run of rough relaxations has up to four, with the time of all and the steps of the longest.", "run_times": ["rough r²SCAN relaxations of a search, in our DFT code, 28 runs (177 atoms): 129 to 3,813 s each on 4 vCPUs (AMD EPYC, Intel Xeon).", "relaxations with a learned potential, and not DFT (177 atoms): 6 s on one shared H100.", "r²SCAN relaxation and single point, in our DFT code, 2 runs (177 atoms): 423 to 527 s each on 8 vCPUs (Intel Xeon).", "single points in HSE06, DD-PBE0, HISS, with the search for lower states, in our DFT code, 2 runs (177 atoms): 46 to 121 s each on one H100.", "HSE06 relaxation and single point, in our DFT code, 2 runs (177 atoms): 44 to 47 s each on one H100.", "r²SCAN force constants by finite differences, in our DFT code, 3 runs (177 atoms): 204 to 302 s each on 8 vCPUs (AMD EPYC).", "the molecule F₂ in each method, with its modes, in our DFT code (2 atoms): 194 s on 8 vCPUs (AMD EPYC 9755).", "the molecule O₂ in each method, in our DFT code (2 atoms): 82 s on one H200.", "rough r²SCAN relaxations of a search, in our DFT code (177 atoms): 9 s on one H200.", "r²SCAN relaxation and single point, in our DFT code (177 atoms): 12 s on one H200.", "single points in HSE06, DD-PBE0, HISS, with the search for lower states, in our DFT code (177 atoms): 42 s on one H200.", "HSE06 relaxation and single point, in our DFT code (177 atoms): 24 s on one H200.", "single points in r²SCAN, HSE06, DD-PBE0, HISS, with the search for lower states, in our DFT code (177 atoms): 141 s on one H200.", "single points in HSE06, with the search for lower states, in our DFT code (177 atoms): 43 s on one H200."]}